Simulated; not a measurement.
{"formula": "C8H10Li4O13", "space_group": "C222_1", "property": "effective masses", "method": {"name": "r²SCAN+rVV10 without spin–orbit coupling or phonons, as the bare bands' conductivity masses, averaged over each edge's carriers at 300 K", "program": "The DFT code and BoltzTraP2 26.3.1"}, "notes": ["A carrier's mass is the harmonic mean over directions.", "The distance to the next band is the least at one k-point, among the states within 0.1 eV of the edge.", "Values are capped at 50 mₑ. A heavier mass is only rough, and the interpolation's noise can make it far too light.", "Coordinates of k are in the reciprocal axes of the conventional cell.", "The remaining notes are on the crystal's structure and ground state.", "The gap in r²SCAN+rVV10 is typically 20 to 30% too narrow, by our tests."], "caution": "Some of these results are doubtful; see the notes after them.", "values": {"electron_mass_mₑ": 4.0, "electron_masses_by_direction_mₑ": {"along b": 3.3, "along c": 3.6, "along a": 5.8}, "electron_density_of_states_mass_mₑ": 3.6, "effective_density_of_conduction_states_at_300_K_per_cm3": 1.7e+20, "conduction_bottom_at": "zone-boundary point k = (0, 1, 0)", "distance_to_the_next_conduction_band_eV": 0.0, "hole_mass_mₑ": 11, "hole_masses_by_direction_mₑ": {"along a": 4.6, "along b": 31, "along c": "over 50"}, "hole_density_of_states_mass_mₑ": 13, "effective_density_of_valence_states_at_300_K_per_cm3": 1.2e+21, "valence_top_at": "zone-boundary point k = (0.5, 0.5, 0)", "distance_to_the_next_valence_band_eV": 0.0}, "structure": {"cell": {"a": 5.538, "b": 9.275, "c": 24.371}, "sites": [["Li", "8c", 0.1646, 0.2378, 0.3043], ["Li", "8c", 0.2562, 0.2124, 0.5327], ["H", "8c", 0.0342, 0.439, 0.9374], ["H", "8c", 0.1177, 0.4249, 0.231], ["H", "8c", 0.1358, 0.4636, 0.6638], ["H", "8c", 0.2333, 0.0911, 0.9207], ["H", "8c", 0.2796, 0.2586, 0.1619], ["C", "8c", 0.0003, 0.033, 0.6765], ["C", "8c", 0.0458, 0.0614, 0.4408], ["C", "8c", 0.1849, 0.0599, 0.1468], ["C", "8c", 0.1971, 0.0242, 0.0847], ["O", "4b", 0, 0.3618, 0.25], ["O", "8c", 0.039, 0.1669, 0.8223], ["O", "8c", 0.0626, 0.177, 0.4674], ["O", "8c", 0.125, 0.3893, 0.5599], ["O", "8c", 0.1278, 0.207, 0.1533], ["O", "8c", 0.1813, 0.0287, 0.3029], ["O", "8c", 0.2174, 0.0252, 0.5682]], "relaxed_in": "r²SCAN+rVV10", "starting_structure": "a measured one from the Crystallography Open Database"}, "ground_state": {"method": "r²SCAN+rVV10", "program": "dft", "energy_above_hull_meV_per_atom": 118, "magnetic_order": "none"}, "notes_on_the_results": {"notes": ["Holes, whose edge lies at the zone-boundary point k = (0.5, 0.5, 0): 4.64 mₑ along a, 30.7 along b and 57 along c, with a harmonic mean of 11.3. Their density-of-states mass, with all bands and valleys, is 13.4 mₑ. Two bands meet at the edge, to within 5 meV."], "on_the_method": {"known_error": "We have no test on bands as narrow as its electrons' and holes', whose masses depend strongly on the functional, and whose real carriers often hop as small polarons."}}, "run_times": {"this_property": ["r²SCAN+rVV10 single point with band energies, 6 runs (70 atoms, 21 k-points): from 12 s (bands at 1 k-point) to 4.0 min (bands at 320 k-points) on 16 vCPUs (AMD EPYC), summing to 11 min.", "BoltzTraP2, band interpolation and Boltzmann transport (70 atoms, 12 bands, 273 irreducible k-points): 6 s on 4 vCPUs (Intel Xeon).", "Together these used 3.0 vCPU-hours."]}}